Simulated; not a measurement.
{"formula": "Cu2Au5Zn5", "space_group": "C2/m", "property": "Mössbauer parameters", "of": {"nucleus": "197Au"}, "method": {"name": "r²SCAN", "program": "dft", "known_error": "Those of linear gold(I) were 11 to 38% too small, and those of square-planar gold(III) up to 1.9 mm/s off, most of all where the measured one is near zero."}, "notes": ["Spin–orbit coupling is left out, which can move the gradients at and beside Au. In our tests it moved some heavy elements' by next to nothing, and Bi's in Bi₂Se₃ by over half."], "caution": "Some of these results are doubtful; see the notes after them.", "structure": {"cell": {"a": 12.481, "b": 3.553, "c": 9.272, "beta": 119}, "sites": [["Cu", "4i", 0.3258, 0, 0.9937], ["Au", "2a", 0, 0, 0], ["Au", "4i", 0.0828, 0, 0.7582], ["Au", "4i", 0.1682, 0, 0.5181], ["Zn", "2d", 0, 0.5, 0.5], ["Zn", "4i", 0.2464, 0, 0.2257], ["Zn", "4i", 0.4127, 0, 0.7489]], "relaxed_in": "r²SCAN", "starting_structure": "a calculated one from the Alexandria database"}, "values": {"sites": {"Au1": {"isomer_shift_mm_per_s": null, "quadrupole_splitting_mm_per_s": 1.24, "Vzz_1e21_V_per_m2": 10.8, "asymmetry": 0.69, "Vzz_axis": "along b"}, "Au2": {"isomer_shift_mm_per_s": null, "quadrupole_splitting_mm_per_s": 1.23, "Vzz_1e21_V_per_m2": 11.4, "asymmetry": 0.37, "Vzz_axis": "along b"}, "Au3": {"isomer_shift_mm_per_s": null, "quadrupole_splitting_mm_per_s": -1.0, "Vzz_1e21_V_per_m2": -8.64, "asymmetry": 0.76, "Vzz_axis": "at 42° to its shortest bond (to Zn)"}}}, "ground_state": {"method": "r²SCAN", "program": "dft", "energy_above_hull_meV_per_atom": 24, "magnetic_order": "none"}, "notes_on_the_results": {"notes": ["The parameters are for atoms at rest. Velocities are for the γ ray of 77.3 keV. The splitting has the sign of eQVzz, for the ground level's tabulated quadrupole moment Q of +547 mb (Stone, IAEA, INDC(NDS)-0833, 2021). A site's number counts its element's sites in the structure's order.", "At Au1 the isomer shift comes out as +1.82 mm/s.", "At Au1, a coarser mesh of k-points changes the quadrupole splitting by 0.07 mm/s.", "At Au2 the isomer shift comes out as +1.77 mm/s.", "At Au3 the isomer shift comes out as +1.79 mm/s.", "By Löwdin's projections in the DFT code, Au1's d orbitals hold 9.76 electrons, and dxy + dx²−y² − (dxz + dyz)/2 − dz² is −0.02, with z along the axis of Vzz; Au2's d orbitals hold 9.77 electrons, and dxy + dx²−y² − (dxz + dyz)/2 − dz² is −0.01, with z along the axis of Vzz; Au3's d orbitals hold 9.78 electrons, and dxy + dx²−y² − (dxz + dyz)/2 − dz² is +0.01, with z along the axis of Vzz. These counts move charge from anions to cations, so they compare only between sites with like neighbours, and to about 0.03 electron. A positive imbalance makes Vzz more positive, but uneven p orbitals, which aren't counted, often outweigh it.", "The isomer shift is against a source in Pt, from the density at the nucleus by a straight line that is fitted to the measured shifts of 12 sites. It misses those by nearly a fifth of their range, so the shift isn't given as a value."]}, "run_times": {"this_property": ["r²SCAN single point with electric field gradients (12 atoms, 1,080 k-points): 39 s on 16 vCPUs (Intel Xeon).", "r²SCAN single point with electric field gradients on a coarser k-mesh as a check (12 atoms, 480 k-points): 45 s on 4 vCPUs (Intel Xeon).", "r²SCAN single point (12 atoms, 525 k-points): 33 s on 16 vCPUs (Intel Xeon).", "Together these used 22 vCPU-minutes."]}}